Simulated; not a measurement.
{"property": "XPS core-level shifts at a defect", "host": "monoclinic ZrO₂", "formula": "ZrO2", "space_group": "P2_1/c", "defect": "Sr on a site of Zr next to an interstitial F", "symbol": "Sr_Zr–F_i(-3)", "charge": -3, "series": ["Core-level shifts of Sr in monoclinic ZrO₂", "Core-level shifts of F in monoclinic ZrO₂", "Core-level shifts of the host's atoms around a guest on a site of Zr next to an interstitial F in monoclinic ZrO₂"], "method": "Every value is calculated by DFT, and not measured, in the plane-wave PAW program VASP 6.6.1. The cell has 144 sites, on a lattice from r²SCAN in our DFT code, with one mean-value k-point, a cutoff of 410 eV and the PAW files F, O, Sr_sv and Zr_sv. The start is the lowest state of this charge in an earlier search of many sites, shapes and spins, in r²SCAN and HSE06. Its relaxation is in the meta-GGA r²SCAN, as a closed shell. That state's bonds, charges and core levels are used to choose at most three atoms, within 5.5 Å of the defect. On that structure, r²SCAN, the screened hybrid HSE06 and the GGA PBEsol give each one's binding energy as the difference of two total energies (ΔSCF), without and with a whole core hole. Its electron leaves the cell, the valence electrons relax, and the atoms and the other core electrons are held. The hole has no spin, and there is no spin–orbit coupling. Such an energy holds a constant of the PAW file, so only its shift is given, from a reference in the same supercell. Our own code aligns each cell with the perfect one by its far atoms' core levels, and takes out the potential of a charged defect's images, as Kumagai and Oba's point charges (Phys. Rev. B 89, 195205) in the crystal's calculated static permittivity. Bader charges are from critic2, with the smooth valence density summed in the whole density's basins, so they can differ from all-electron ones. The warm-ups start from neutral atoms' density, which in a charged cell draws a harmless warning from VASP's mixer (BRMIX).", "definitions": "A positive shift is to a higher binding energy. It's that between two peaks of one sample, with one Fermi level, in the limit of few defects. A defect that moves the Fermi level also moves all the peaks together, which isn't counted. A charged defect's own potential is counted, with no screening by free carriers or by a nearby defect of the other sign. The initial-state part is from the Kohn–Sham core level in the ground state, and the screening part is the rest, which is negative where the electrons screen the hole better than at the reference. The final state is the one that an SCF with a closed shell reached, and there are no satellites, widths or intensities. Few atoms lie beside a dilute defect, so a shift doesn't show that its peak could be seen. A small v is a vacancy.", "lab_check": "This method missed its lab check, whose mark was a mean miss of 25%. On 36 shifts of a host's atom with one or two known bonds changed, r²SCAN's mean miss was 0.63 eV, or 56% of the measured shifts' mean size (59% in HSE06 and 52% in PBEsol). Of the 34 that were measured at 0.3 eV or more, it gave 33 the right sign and 1 almost no shift, but it gave the smaller shift of Si–H in silicon the wrong sign. All are lines of O, C, Si, Ge or As, so no metal's line was checked, and none was measured at a lone defect in a bulk crystal. They are of the same bond at a surface, at an interface or in a film, where its strain, screening and charge differ. Our shift was too large in 13 of the 14 where our defect was charged (mostly O–H), and too small in 15 of the 22 where it was neutral. On 6 shifts between two forms of a guest, mostly in heavily doped or implanted samples, r²SCAN's mean miss was 2.55 eV (89%), with every sign right. Most of that miss is from two shifts in SiO₂ between forms of opposite charge, which it made about 2.5 times too large.", "known_error": "In our tests in r²SCAN, a cell about twice as large moved 35 shifts at 16 charged defects by a mean 0.02 eV (1.5% of their mean size) and at most 0.08, and 12 shifts at 6 neutral ones by a mean 0.04 eV (6%) and at most 0.15, at a deep defect in silicon. A cutoff of 600 eV with harder PAW files for the light elements moved 20 shifts by a mean 0.01 eV (0.7%). Like atoms' core levels in the perfect cells differ by up to 0.04 eV, and mostly by under 0.01, so a shift of under 0.1 eV means little. Searching 61 defects again, with three times the random moves, found a lower state at 7 of their 183 stable charges (4%).", "notes": ["A list of an atom's neighbours stops at twelve or fourteen, and may skip mere contacts, so more atoms can lie within its range of lengths."], "lines": [{"line": "Sr 3d", "atom": "Sr1", "which": "the defect's own Sr", "neighbours_in_r²SCAN": "7 O at 2.32 to 2.52 Å and 1 F at 2.49 Å", "Bader_charge_in_r²SCAN_e": 1.59, "against": "the line of Sr_Zr(-2) in the same crystal", "shift_eV": {"r²SCAN": 0.14, "HSE06": 0.14, "PBEsol": 0.12}, "agreement_between_methods": "The three methods agree on the sign. They span 0.02 eV, or 15% of their mean size.", "parts_in_r²SCAN_eV": {"initial_state": 0.13, "screening": 0.01}, "alignment_and_images_included_in_r²SCAN_eV": -0.1, "reference_sites_in_r²SCAN": [{"neighbours": "7 O at 2.28 to 2.47 Å", "Bader_charge_e": 1.58}]}, {"line": "F 1s", "atom": "F2", "which": "the defect's own F", "neighbours_in_r²SCAN": "3 Zr at 2.23 to 2.80 Å, 8 O at 2.39 to 2.85 Å and 1 Sr at 2.49 Å", "Bader_charge_in_r²SCAN_e": -0.81, "against": "the line of F_O(+1) in the same crystal", "shift_eV": {"r²SCAN": -2.17, "HSE06": -2.27, "PBEsol": -2.07}, "agreement_between_methods": "The three methods agree on the sign. They span 0.20 eV, or 9% of their mean size.", "parts_in_r²SCAN_eV": {"initial_state": -2.05, "screening": -0.12}, "alignment_and_images_included_in_r²SCAN_eV": -0.63, "reference_sites_in_r²SCAN": [{"neighbours": "3 Zr at 2.17 to 2.30 Å and 6 O at 2.50 to 2.80 Å", "Bader_charge_e": -0.8}]}, {"line": "O 1s", "atom": "O10", "which": "the O whose bonds the defect changes most, or one of several such, which is on or near a site of its own, 2.4 Å from the nearest part of the defect", "neighbours_in_r²SCAN": "3 Zr at 1.99 to 2.82 Å, 1 O at 2.41 Å, 1 Sr at 2.43 Å and 1 F at 2.44 Å", "Bader_charge_in_r²SCAN_e": -1.28, "against": "the line of O on the same kind of site in the perfect crystal", "shift_eV": {"r²SCAN": -1.26, "HSE06": -1.31, "PBEsol": -1.2}, "shift_from_the_mean_line_of_all_its_sites_eV": {"r²SCAN": -1.49, "HSE06": -1.56, "PBEsol": -1.43}, "agreement_between_methods": "The three methods agree on the sign. They span 0.11 eV, or 9% of their mean size.", "parts_in_r²SCAN_eV": {"initial_state": -1.22, "screening": -0.04}, "alignment_and_images_included_in_r²SCAN_eV": -0.46, "reference_sites_in_r²SCAN": [{"share": 0.5, "neighbours": "4 Zr at 2.15 to 2.27 Å", "Bader_charge_e": -1.36, "shift_from_the_mean_eV": 0.22}, {"is_this_atom's": true, "share": 0.5, "neighbours": "3 Zr at 2.05 to 2.16 Å", "Bader_charge_e": -1.3, "shift_from_the_mean_eV": -0.22}]}], "structure_in_r²SCAN": {"shape": "One Sr lies on a 7-fold site of Zr, with 7 O at 2.32 to 2.52 Å and 1 F at 2.49 Å. One F lies between the sites, with 3 Zr at 2.23 to 2.80 Å, 8 O at 2.39 to 2.85 Å and 1 Sr at 2.49 Å. Those two atoms are 2.49 Å apart. Of the host's other atoms, these have drawn together: Zr–O from 3.74 to 2.82 Å.", "largest_force_eV_per_Å": 0.03, "triplet_above_the_closed_shell_at_this_structure_and_k_point_eV": 4.21, "nearest_and_most_shifted_atoms": {"columns": "atom, x, y and z (Å from the defect's middle), Bader charge (e), and initial-state shift (eV; F 1s, O 1s, Sr 3d and Zr 3d) from its own site in the perfect crystal, or for one of the defect's own atoms from its reference", "rows": ["Sr1 1.169 -0.149 -0.400 +1.59 +0.13", "F2 -1.168 0.150 0.400 -0.81 -2.05", "Zr3 -1.545 2.302 -0.030 +2.64 -0.56", "Zr4 -1.996 0.165 2.515 +2.66 -0.29", "O5 0.188 -2.149 0.258 -1.27 -1.11", "O6 2.074 1.389 1.121 -1.36 -0.80", "O7 -2.787 -1.403 1.227 -1.34 -0.50", "O8 0.425 -1.010 -2.504 -1.29 -0.89", "O9 -0.919 1.875 2.043 -1.30 -0.56", "O10 -0.258 1.573 -1.356 -1.28 -1.22", "O11 -3.279 1.245 0.979 -1.35 -0.66", "O12 2.577 1.397 -1.742 -1.33 -0.74", "O13 2.985 -1.468 -1.548 -1.36 -0.89", "O14 2.542 -1.404 1.304 -1.36 -0.85", "O15 -2.270 -1.421 -1.452 -1.36 -0.54", "Zr16 -3.809 -0.280 -0.433 +2.66 -0.41"]}, "references": {"F_O(+1)": "One F lies on a 3-fold site of O, with 3 Zr at 2.17 to 2.30 Å and 6 O at 2.50 to 2.80 Å. The site of O that holds F is of kind 2 of 2, which has 3 Zr at 2.05 to 2.16 Å in the perfect crystal.", "Sr_Zr(-2)": "One Sr lies on a 7-fold site of Zr, with 7 O at 2.28 to 2.47 Å."}, "primitive_cell_Å": ["5.1534 0.0000 -0.0098", "0.0000 5.2249 0.0000", "-0.8617 0.0000 5.2606"], "supercell_matrix": [[-1, -2, -1], [1, -2, 1], [-2, 1, 1]], "nearest_image_Å": 12.5}, "run_times": ["r²SCAN relaxation in VASP, with core levels and a triplet's single point, 3 runs (144 to 145 atoms): 813 to 2,032 s each on 16 vCPUs (AMD EPYC).", "r²SCAN relaxation of the perfect cell in VASP, with core levels and Bader charges (144 atoms): 405 s on 16 vCPUs (AMD EPYC).", "r²SCAN single point in VASP, and its Bader charges in critic2, 4 runs (144 to 145 atoms): 243 to 312 s each on 16 vCPUs (AMD EPYC, Intel Xeon).", "r²SCAN single points without a core hole and with each, in VASP, from a semilocal warm-up, 4 runs (144 to 145 atoms): 260 to 1,003 s each on 16 vCPUs (AMD EPYC, Intel Xeon).", "HSE06 single point without a core hole, in VASP, from a semilocal warm-up, 4 runs (144 to 145 atoms): 1,088 to 1,421 s each on 16 vCPUs (AMD EPYC).", "HSE06 single point with a core hole, in VASP, from a semilocal warm-up, 7 runs (144 to 145 atoms): 765 to 1,271 s each on 16 vCPUs (AMD EPYC, Intel Xeon).", "PBEsol single points without a core hole and with each, in VASP, from a semilocal warm-up, 4 runs (144 to 145 atoms): 249 to 569 s each on 16 vCPUs (AMD EPYC, Intel Xeon).", "PBEsol single point without a core hole, in VASP, from a semilocal warm-up (144 atoms): 140 s on 16 vCPUs (AMD EPYC)."]}